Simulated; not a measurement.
{"formula": "Na2SbO(OH)5", "space_group": "P-1", "property": "spin–orbit splittings at the band edges", "method": {"name": "r²SCAN with spin–orbit coupling", "program": "dft", "known_error": "In our tests on 11 semiconductors with no atom heavier than tellurium, r²SCAN's split-off energies were typically 5% under the measured ones (in Carrier and Wei, arXiv:cond-mat/0403409), while its gaps are usually too narrow, and its spin splittings have had only one test against measurement (Sakano et al., arXiv:1205.3005)."}, "notes": ["The bands, and so the gap, were made self-consistent with spin–orbit coupling, with no atom moved.", "The crystal has an inversion, which with time reversal keeps every level twofold, so no band's spins are split.", "Coordinates of k are in the reciprocal axes of the conventional cell.", "The remaining notes are on the crystal's structure and ground state.", "The gap in r²SCAN is typically 20 to 30% too narrow, by our tests."], "structure": {"cell": {"a": 5.116, "b": 6.099, "c": 8.855, "alpha": 84.32, "beta": 73.31, "gamma": 84.12}, "sites": [["Na", "2i", 0.1872, 0.2076, 0.4425], ["Na", "2i", 0.2695, 0.6879, 0.9507], ["Sb", "2i", 0.4767, 0.2411, 0.7337], ["O", "2i", 0.2003, 0.4305, 0.648], ["O", "2i", 0.2237, 0.2948, 0.9469], ["O", "2i", 0.2654, 0.9769, 0.7427], ["O", "2i", 0.2813, 0.9405, 0.1499], ["O", "2i", 0.288, 0.8177, 0.4724], ["O", "2i", 0.3483, 0.4873, 0.2453], ["H", "2i", 0.0838, 0.95, 0.2052], ["H", "2i", 0.1498, 0.5271, 0.2672], ["H", "2i", 0.2607, 0.173, 0.0213], ["H", "2i", 0.2658, 0.5686, 0.5847], ["H", "2i", 0.3002, 0.9165, 0.6375]], "relaxed_in": "r²SCAN", "starting_structure": "a guess, made by putting other elements into another crystal's structure, and relaxing or resizing it with learned potentials"}, "values": {"r²SCAN_gap_without_the_coupling_eV": 4.13, "r²SCAN_gap_with_the_coupling_eV": 4.13, "valence_top_at": "near k = (0.52, 0.37, 0.5)", "conduction_bottom_at": "Γ", "valence_spin_splitting_meV": 0, "valence_spin_splitting_coefficient_α_eV_Å": 0, "conduction_spin_splitting_meV": 0, "conduction_spin_splitting_coefficient_α_eV_Å": 0}, "ground_state": {"method": "r²SCAN", "program": "dft", "energy_above_hull_meV_per_atom": 0, "magnetic_order": "none"}, "notes_on_the_results": {"notes": ["Without the coupling, neither edge is a threefold level that lies clear of the other bands, so no split-off energy is given."]}, "run_times": {"this_property": ["r²SCAN+SOC single point with band energies (28 atoms, 50 k-points, with a search for the band edges over many further k-points): 28 s on 16 vCPUs (Intel Xeon)."]}}